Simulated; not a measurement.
{"formula": "WMo2Se2S4", "space_group": "P3m1", "property": "second-order optical susceptibility", "method": {"name": "r²SCAN perturbation theory to third order, for the electrons at low frequency with the ions held, on the structure from r²SCAN+rVV10", "program": "The DFT code, with our own scripts for the figures over directions", "known_error": "In our tests on CdTe, ZnGeP₂, GaAs and ZnO, whose gaps in r²SCAN are under 1.5 eV, the largest entries were 1.2, 1.2, 1.35 and 3.2 times those measured with infrared light (ZnO's by Zu et al., arXiv:2304.14532), and a smaller entry was far rougher."}, "notes": ["The response has local fields but no excitons, and keeps r²SCAN's own gap, which is about 1.1 eV on its k-mesh, though a mesh can miss the band edges.", "d is half of χ⁽²⁾, in Voigt's notation with x along a and z along c. Symmetry, and Kleinman's at low frequency, gives the entries that aren't listed, and all change sign in the inverted crystal.", "A powder's d is Kurtz and Perry's root mean square over orientations, which ignores phase matching. The largest d is a size, without its sign.", "The values leave out spin–orbit coupling."], "caution": "The crystal's structure or ground state is in some doubt; see the notes after the results.", "structure": {"cell": {"a": 3.212, "c": 19.619}, "sites": [["W", "1a", 0, 0, 0], ["Mo", "1a", 0, 0, 0.3461], ["Mo", "1b", "1/3", "2/3", 0.6725], ["Se", "1a", 0, 0, 0.5864], ["Se", "1a", 0, 0, 0.7587], ["S", "1b", "1/3", "2/3", 0.0789], ["S", "1b", "1/3", "2/3", 0.2674], ["S", "1b", "1/3", "2/3", 0.4248], ["S", "1b", "1/3", "2/3", 0.921]], "relaxed_in": "r²SCAN+rVV10", "starting_structure": "a calculated one from the Alexandria database"}, "values": {"powder_d_pm_per_V": 9.83, "largest_d_with_pump_and_harmonic_polarised_alike_pm_per_V": 14.4, "light_polarised_for_that_d": "at θ = 80° from z and φ = 30° from x", "d_pm_per_V": {"d22": -13.7, "d31": 2.45, "d33": 1.09}, "refractive_indices_for_light_polarised": {"across c": 3.782, "along c": 2.284}, "miller_ratio_pm_per_V": 0.009}, "ground_state": {"method": "r²SCAN+rVV10", "program": "dft", "energy_above_hull_meV_per_atom": 20, "magnetic_order": "none"}, "notes_on_the_results": {"notes": ["Miller's ratio is the powder's d over the cube of the mean linear susceptibility. The run bounds its own numerical error at 0.05 pm/V in an entry of d.", "The remaining notes are on the crystal's structure and ground state.", "In a separate calculation of its elastic constants at 0 K, a strain lowered the structure's energy, so it came out mechanically unstable. These values are for it undistorted.", "At its size, the gap in r²SCAN+rVV10 is typically 20 to 40% too narrow, by our tests, and can be under half the real one."]}, "run_times": {"this_property": ["r²SCAN DFPT Raman tensors and χ⁽²⁾ with their ground state (9 atoms, 98 k-points, 507-point k-mesh for the density and further k-points of its own for the field's response): 3.4 min on 16 vCPUs (Intel Xeon)."]}}